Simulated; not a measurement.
{"formula": "Ba3LuB9O18", "space_group": "P6_3/m", "property": "relaxed structure and formation energy", "method": {"name": "r²SCAN", "program": "dft", "known_error": "On oxides and halides in our tests, it missed measured formation enthalpies by 0.07 eV per atom and volumes by 1% on average. Its competing phases and elements may have used any of our builds. Put on one zero, their energies agreed within 0.13 meV per atom in nine of ten, but about one magnetic run in fifty ended in another state."}, "notes": ["A learned potential took the relaxation's first steps, and DFT finished it. No distortion of lower symmetry was looked for, except any that an order of spins or orbitals brings, so the crystal may be unstable against one.", "The hull is built from a list of measured and predicted phases of these elements, in the same method. Most of those were relaxed by a learned potential and then loosely by DFT, which in a few left the potential's cell as it was.", "A label such as Ba1 counts that element's sites, in the structure's order.", "The formation energy is relative to bcc Ba, hcp Lu (ferromagnetic in r²SCAN, unlike the real metal; the moments lower that metal by about 25 meV per Lu atom), α-rhombohedral B and O₂ molecules.", "Our list of phases has no other structure of this formula, so none was compared.", "The gap in r²SCAN is typically 20 to 30% too narrow, by our tests."], "structure": {"cell": {"a": 7.202, "c": 16.701}, "sites": [["Ba", "2a", 0, 0, 0.25], ["Ba", "4f", "1/3", "2/3", 0.1291], ["Lu", "2b", 0, 0, 0], ["B", "6h", 0.495, 0.1161, 0.25], ["B", "12i", 0.1661, 0.4481, 0.5812], ["O", "6h", 0.0823, 0.415, 0.25], ["O", "6h", 0.4576, 0.2901, 0.25], ["O", "12i", 0.0066, 0.2471, 0.5813], ["O", "12i", 0.1223, 0.6174, 0.5805]], "relaxed_in": "r²SCAN", "before_relaxation": {"source": "a calculated one from the Materials Project", "space_group": "P6_3/m", "cell": {"a": 7.26, "c": 17.266}, "sites": [["Ba", "2a", 0, 0, 0.25], ["Ba", "4f", "1/3", "2/3", 0.1309], ["Lu", "2b", 0, 0, 0], ["B", "6h", 0.4948, 0.117, 0.25], ["B", "12i", 0.167, 0.4481, 0.5801], ["O", "6h", 0.081, 0.4129, 0.25], ["O", "6h", 0.4578, 0.291, 0.25], ["O", "12i", 0.0081, 0.2471, 0.5785], ["O", "12i", 0.122, 0.6165, 0.5806]]}}, "values": {"formation_energy_eV_per_atom": -2.932, "energy_above_hull_meV_per_atom": 3, "cohesive_energy_eV_per_atom": 6.72, "band_gap_eV": 6.02, "gap_is_direct": false, "least_direct_gap_eV": 6.28, "density_g_per_cm3": 4.3, "volume_Å3_per_atom": 12.1, "magnetic_order": "none", "dimensions_of_bonding": 3, "is_polar": false, "nearest_neighbours_Å": {"B–O": 1.32, "Lu–O": 2.22, "Ba–O": 2.71}, "neighbours": {"Ba1": "12 O (3 at 2.74, 3 at 2.89 and 6 at 3.32 Å) [distorted BaO₁₂ anticuboctahedron]", "Ba2": "9 O (3 at 2.71, 3 at 2.92 and 3 at 2.98 Å)", "Lu": "6 O at 2.22 Å [LuO₆ octahedron, angles 87 to 93°]", "B1 and B2": "3 O at 1.32 to 1.41 Å", "O1": "1 B at 1.32 Å and 3 Ba (2 at 2.71 and 1 at 2.74 Å)", "O2 and O4": "2 B at 1.40 to 1.41 Å (123 to 124° apart) and 1 Ba at 2.89 to 2.98 Å", "O3": "1 B at 1.32 Å, 1 Lu at 2.22 Å and 2 Ba at 2.92 and 3.32 Å"}, "shortest_distances_of_other_pairs_Å": {"Ba–B": 3.23}, "lowest_mixture_of_other_formulas": [{"formula": "BaB2O4", "space_group": "P2_1/c", "share_of_atoms": 0.452, "formation_energy_eV_per_atom": -2.903, "structure_is_from": "our own calculations"}, {"formula": "BaB4O7", "space_group": "Pnma", "share_of_atoms": 0.387, "formation_energy_eV_per_atom": -2.807, "structure_is_from": "the Materials Project"}, {"formula": "LuBO3", "space_group": "C2/c", "share_of_atoms": 0.161, "formation_energy_eV_per_atom": -3.334, "structure_is_by_analogy": true}], "energy_above_that_mixture_meV_per_atom": 3}, "notes_on_the_results": {"notes": ["Through its 12 O, Ba1 shares faces with 2 Lu, edges with 6 Ba and 3 B, and corners with 9 B. Through its 9 O, Ba2 shares a face with 1 Ba, edges with 3 Ba and 3 B, and corners with 3 Lu and 6 B. Through its 6 O, Lu shares faces with 2 Ba, and corners with 6 Ba and 6 B. Through its 3 O, B1 shares an edge with 1 Ba, and corners with 3 Ba and 2 B (B–O–B 124°). Through its 3 O, B2 shares an edge with 1 Ba, and corners with 2 Ba, 1 Lu and 2 B (B–O–B 123°).", "The BaB₂O₄ in the mixture lies 8 meV per atom below a measured form, which is in space group R3c (COD 2015570).", "The relaxed crystal is itself among the listed phases, one from the Materials Project, and the Materials Project or the COD lists a sample in its space group.", "No moments survive from a start with parallel spins.", "The band gap is indirect, from a point near k = (0.23, 0.35, 0) to Γ. The least direct gap lies at Γ. Here k is in the reciprocal axes of the conventional cell."]}, "run_times": {"relaxation_and_ground_state": ["The learned potential PET-MAD, first guess at the structure, which DFT may not use (62 atoms): 18 s on 4 vCPUs (Intel Xeon).", "r²SCAN single point, 2 runs (62 atoms): 13 s (75 k-points) and 20 s (32 k-points, spin-polarised) on 16 vCPUs (AMD EPYC).", "r²SCAN relaxation (62 atoms, 32 k-points, 6 steps): 21 s on 16 vCPUs (AMD EPYC).", "r²SCAN single point with band energies, 3 runs (62 atoms, 32 k-points): from 23 s (bands at 23 k-points) to 30 s (bands at 31 k-points) on 16 vCPUs (AMD EPYC), summing to 80 s.", "Together these used 37 vCPU-minutes."]}}